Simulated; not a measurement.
{"formula": "TeSe", "space_group": "Fm-3m", "property": "relaxed structure and formation energy", "method": {"name": "r²SCAN+rVV10", "program": "dft"}, "notes": ["A learned potential took the relaxation's first steps, and DFT finished it. No distortion of lower symmetry was looked for, except any that an order of spins or orbitals brings, so the crystal may be unstable against one.", "The values with spin–orbit coupling rest on a further run, with no atom moved. All the others leave it out.", "The hull is built from a list of measured and predicted phases of these elements, in the same method. Most of those were relaxed by a learned potential and then loosely by DFT, which in a few left the potential's cell as it was.", "The states at the Fermi level are averaged over about 0.1 eV.", "The formation energy is relative to trigonal Te and trigonal Se."], "values": {"formation_energy_eV_per_atom": 0.112, "energy_above_hull_meV_per_atom": 129, "cohesive_energy_eV_per_atom": 2.49, "band_gap_eV": 0.0, "states_at_fermi_level_per_eV_per_atom": 0.52, "unenhanced_sommerfeld_coefficient_mJ_per_K2_per_mol_of_atoms": 1.22, "density_g_per_cm3": 6.42, "volume_Å3_per_atom": 26.7, "magnetic_order": "none", "formation_energy_with_spin_orbit_eV_per_atom": 0.104, "band_gap_with_spin_orbit_eV": 0.0, "states_at_fermi_level_with_spin_orbit_per_eV_per_atom": 0.52, "dimensions_of_bonding": 3, "is_polar": false, "nearest_neighbours_Å": {"Te–Se": 2.99}, "neighbours": {"Te": "6 Se at 2.99 Å [TeSe₆ octahedron]", "Se": "6 Te at 2.99 Å"}, "lowest_mixture_of_other_formulas": [{"formula": "Te2Se", "space_group": "C2", "share_of_atoms": 0.5, "formation_energy_eV_per_atom": -0.019, "structure_is_from": "our own calculations"}, {"formula": "TeSe2", "space_group": "C2", "share_of_atoms": 0.5, "formation_energy_eV_per_atom": -0.014, "structure_is_from": "the Materials Project"}], "energy_above_that_mixture_meV_per_atom": 129}, "measured": ["Measured on Se0.5Te0.5 (alloy, P3121): optical gap 0.75 eV (approximate, nominal composition, optical absorption)."], "structure": {"cell": {"a": 5.978}, "sites": [["Te", "4a", 0, 0, 0], ["Se", "4b", 0.5, 0.5, 0.5]], "relaxed_in": "r²SCAN+rVV10", "before_relaxation": {"source": "a calculated one from the Alexandria database", "space_group": "Fm-3m", "cell": {"a": 6.028}, "sites": [["Te", "4a", 0, 0, 0], ["Se", "4b", 0.5, 0.5, 0.5]]}}, "notes_on_the_results": {"notes": ["Through its 6 Se, Te shares edges with 12 Te, and corners with 6 Te (Te–Se–Te 180°).", "Another structure of this formula, one from the Materials Project in space group P1, whose strongest bonds, judged by their lengths, form chains, lies 127 meV per atom below the crystal. That structure has a formation energy of −0.015 eV per atom and 30.1 Å³ per atom, and is listed with 6 atoms in its primitive cell. On its own mesh of k-points, that structure's gap is 0.8 eV in r²SCAN+rVV10 (a full calculation, which looks between those k-points, may find it up to 1 eV narrower, or closed).", "No moments survive from a start with parallel spins."], "on_the_method": {"known_error": "On compounds with a large volume per atom in our tests, it missed measured formation enthalpies by 0.06 eV per atom and volumes by 1.7% on average. Its competing phases and elements may have used any of our builds. Put on one zero, their energies agreed within 0.13 meV per atom in nine of ten, but about one magnetic run in fifty ended in another state."}}, "run_times": {"relaxation_and_ground_state": ["The learned potential PET-MAD, first guess at the structure, which DFT may not use (2 atoms): 13 s on 4 vCPUs (AMD EPYC).", "r²SCAN+rVV10 single point, 3 runs (2 atoms): from 5 s (1,024 k-points, light settings) to 6 s (1,024 k-points, spin-polarised, light settings) on 4 vCPUs (AMD EPYC), summing to 17 s.", "r²SCAN+rVV10 relaxation, 2 runs (2 atoms, 4 steps): 10 s (12×12×12 k-mesh) and 13 s (16×16×16 k-mesh) on 4 vCPUs (AMD EPYC).", "r²SCAN+rVV10 single point with band energies (2 atoms, 9×9×9 k-mesh, bands at 145 k-points): 5 s on 4 vCPUs (AMD EPYC).", "r²SCAN+rVV10 single point with density of states (2 atoms, 14×14×14 k-mesh): 6 s on 4 vCPUs (AMD EPYC).", "r²SCAN+rVV10+SOC single point with density of states (2 atoms, 14×14×14 k-mesh): 8 s on 16 vCPUs (AMD EPYC).", "Together these used 6.4 vCPU-minutes."]}}